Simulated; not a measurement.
{"formula": "YCoC2", "space_group": "Amm2", "property": "plasma frequency and Fermi velocity", "method": {"name": "r²SCAN", "program": "The DFT code and BoltzTraP2 26.3.1", "known_error": "In our tests on 28 metals, its plasma frequencies missed the measured ones by 13% in the median and were mostly too high, most of all in the magnets Fe and FeSn, at 1.7 and 2.6 times the measured."}, "notes": ["BoltzTraP2 interpolated the bands from 1694 irreducible k-points. The sums over the Fermi surface are at 300 K, without spin–orbit coupling. The plasma frequency is Drude's, unscreened. All electrons are taken to have one mean free path λ, which isn't calculated. Correlations that make electrons heavier are left out.", "The remaining notes are on the crystal's structure and ground state.", "The crystal lies 5 meV per atom above another structure of this formula, one built by analogy with a form of SmCoC₂, in space group Cc.", "r²SCAN puts the magnetic metals Cr, Fe and Co too low in energy beside many of their compounds, so one that has been made can seem unstable, most of all where that element is among its competing phases."], "structure": {"cell": {"a": 3.582, "b": 4.473, "c": 5.958}, "sites": [["Y", "2a", 0, 0, 0], ["Co", "2b", 0.5, 0, 0.3847], ["C", "4e", 0.5, 0.1538, 0.6932]], "relaxed_in": "r²SCAN", "starting_structure": "a calculated one from the Materials Project"}, "values": {"plasma_frequency_eV": 2.15, "rms_fermi_velocity_1e5_m_per_s": 2.48, "resistivity_times_mean_free_path_1e-16_ohm_m2": 28.5, "lowest_plasma_frequency_eV": 1.96, "highest_plasma_frequency_eV": 2.35, "resistivity_times_mean_free_path_along_best_axis_1e-16_ohm_m2": 21.7, "resistivity_times_mean_free_path_along_worst_axis_1e-16_ohm_m2": 34.5}, "ground_state": {"method": "r²SCAN", "program": "dft", "energy_above_hull_meV_per_atom": 5, "magnetic_order": "none"}, "notes_on_the_results": {"notes": ["The plasma frequency is 2.35 eV along a, 2.12 along c and 1.96 along b, with a root mean square of 2.15.", "The resistivity times λ is 21.7 × 10⁻¹⁶ Ω m² along a, 33.0 along b and 34.5 along c, with a harmonic mean of 28.5."]}, "run_times": {"this_property": ["r²SCAN single point with band energies, 4 runs (4 atoms, 972 k-points): from 10 s (bands at 320 k-points) to 18 s (bands at 640 k-points) on 4 vCPUs (AMD EPYC), summing to 51 s.", "r²SCAN single point with band energies (4 atoms, 972 k-points, bands at 1,694 k-points): 9 s on 16 vCPUs (AMD EPYC).", "BoltzTraP2, band interpolation and Boltzmann transport, 3 runs (4 atoms, 2 bands): from 3 s (256 irreducible k-points) to 13 s (1,694 irreducible k-points) on 4 vCPUs (Intel Xeon), summing to 19 s.", "Together these used 7.1 vCPU-minutes."]}}